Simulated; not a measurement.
{"formula": "Ag3VO4", "space_group": "C2/c", "property": "an insulator's band gap by Slater's half-occupation idea, a semilocal stand-in for GW", "method": {"name": "the DFT-1/2 method, starting from the crystal as relaxed in r²SCAN", "program": "VASP 6.6.1; Quantum ESPRESSO 7.5 for the free atoms' tabulated potentials", "run_in": "PBEsol-1/2", "in_general": "Ferreira, Marques and Teles's method (2008) adds to PBEsol the change in an atom's potential on losing half an electron, cut off to give the widest gap. It is self-consistent, without spin–orbit coupling. Quantum ESPRESSO's atomic code gives that change in the potential, and VASP the levels. Our own scripts trim the change, add it to the PAW data, choose the shells and radii, and find the band edges.", "caveats": ["Its base functional and its rule for d shells were kept here partly because the alternatives overshot measured gaps further, and this crystal may have been among those compared."]}, "notes": ["In plain PBEsol, the valence top's projection on the atoms' orbitals is 54% Ag d and 43% O p. Half an electron was taken from each of Ag 4d and O 2p."], "structure": {"cell": {"a": 10.083, "b": 4.986, "c": 10.202, "beta": 115.64}, "sites": [["Ag", "4a", 0, 0, 0], ["Ag", "8f", 0.2378, 0.4528, 0.0945], ["V", "4e", 0, 0.5358, 0.25], ["O", "8f", 0.0931, 0.3329, 0.3979], ["O", "8f", 0.1207, 0.2653, 0.7127]], "relaxed_in": "r²SCAN", "starting_structure": "a measured one from the Crystallography Open Database"}, "values": {"band_gap_in_PBEsol-1/2_in_eV": 2.17, "excess_of_the_least_direct_gap_over_the_band_gap_in_PBEsol-1/2_in_eV": 0.17}, "notes_on_the_results": {"notes": ["Band gap in PBEsol-1/2, by VASP, on the structure that r²SCAN gave: 2.17 eV, indirect, from a point near k = (0, 0.6, 0) to Γ. The least direct gap is 2.34 eV, at the zone-boundary point k = (1, 0, 0). Here k is in the reciprocal axes of the conventional cell.", "The radii were scanned on a coarser k-mesh, where plain PBEsol gives a gap of 0.82 eV. Each shell was scanned with the other kept shells corrected. With Ag 4d's potential cut off at 1.07, 1.25 and 1.47 Å, the gap is 2.10, 2.17 and 2.08 eV, against 1.32 without it, so 1.24 Å was taken, at the peak of a curve through those. With O 2p's potential cut off at 1.19, 1.39 and 1.63 Å, the gap is 2.07, 2.17 and 2.06 eV, against 1.21 without it, so 1.39 Å was taken.", "With the correction, the projection is 60% Ag d and 38% O p at the valence top, and 34% Ag d, 27% Ag s, 19% O p and 17% O s at the conduction bottom.", "Band gap in r²SCAN itself, by our DFT code in the ground state: 1.16 eV, indirect, from a point near k = (0, 0.59, 0) to a point near k = (0, 0.13, 0)."]}, "run_times": {"this_calculation": ["VASP, PBEsol-1/2 ground state and band-edge search, with the coarser runs that choose the correction (16 atoms, 50 k-points): 17 min on 16 vCPUs (AMD EPYC)."]}}